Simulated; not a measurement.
{"formula": "Ni2ZrSn", "space_group": "Fm-3m", "property": "relaxed structure and ground state", "method": {"name": "r²SCAN0", "program": "dft", "in_general": "The crystal is relaxed with density functional theory in a plane-wave PAW code, using r²SCAN0, a hybrid of r²SCAN with a quarter of exact exchange, with spin. DFT starts from a learned potential's guess (PET-MAD or PET-OMat) where that lies near the starting structure, and from the starting structure too where the guess goes far. A few collinear magnetic orders are tried wherever a moment survives, and the relaxation keeps the starting symmetry unless such an order lowers it. All this is at 0 K, for perfectly ordered crystals, without zero-point energy, spin–orbit coupling, a Hubbard U or long-range dispersion forces. Here r²SCAN relaxes each crystal first and searches its magnetic orders. r²SCAN0 then relaxes it again on a coarser k-mesh, and its energy is corrected to the usual mesh by the change that r²SCAN shows between the two. In HSE06, where we tested it, that leaves an error of about 2 meV per atom in an insulator, and up to 20 in a metal. Where both functionals give a crystal no moments and a gap of over 0.15 eV, and r²SCAN shows that the coarser mesh displaces its structure, that is corrected in the same way.", "caveats": ["Elemental Ni's magnetic order and energy are in doubt, since its d orbitals have several states. In our tests in HSE06, a ferromagnet of lower symmetry lay 0.05 eV per atom below the cubic one that was compared."]}, "notes": ["r²SCAN0 began from r²SCAN's result, and ran on a coarser k-mesh. Its energy is corrected to the usual mesh by the change that r²SCAN shows between the two, which in a metal leaves it uncertain by 5 to 20 meV per atom.", "Elemental Ni's magnetic order and energy are in doubt, since its d orbitals have several states. In our tests in HSE06, a ferromagnet of lower symmetry lay 0.05 eV per atom below the cubic one that was compared."], "values": {"volume_Å3_per_atom": 15.09, "density_g_per_cm3": 9.01, "formation_energy_eV_per_atom": -0.508, "band_gap_eV": 0.0, "magnetic_order": "none"}, "structure": {"cell": {"a": 6.227}, "sites": [["Ni", "8c", 0.25, 0.25, 0.25], ["Zr", "4a", 0, 0, 0], ["Sn", "4b", 0.5, 0.5, 0.5]], "relaxed_in": "r²SCAN0", "starting_structure": "a measured one from the Crystallography Open Database", "before_relaxation": {"space_group": "Fm-3m", "cell": {"a": 6.276}, "sites": [["Ni", "8c", 0.25, 0.25, 0.25], ["Zr", "4a", 0, 0, 0], ["Sn", "4b", 0.5, 0.5, 0.5]]}}, "measured": ["Measured at an unlisted temperature: a = 6.276 Å (Journal of Magnetism and Magnetic Materials 30, 374, 1983; COD 1539558). The relaxed volume is 2.3% smaller."], "notes_on_the_results": {"notes": ["Relaxed Ni₂ZrSn: space group Fm-3m, 4 atoms in the primitive cell, 15.09 Å³ per atom, 9.01 g/cm³", "Neighbours: Ni has 4 Sn at 2.70 Å, 4 Zr at 2.70 Å and 6 Ni at 3.11 Å. Zr has 8 Ni at 2.70 Å and 6 Sn at 3.11 Å. Sn has 8 Ni at 2.70 Å and 6 Zr at 3.11 Å.", "Formation energy: −0.508 eV per atom, from fcc Ni (space group Fm-3m, antiferromagnetic in the lowest state that our search found in r²SCAN0, unlike the real metal), ω-Zr (space group P6/mmm; r²SCAN0 puts this form 18 meV per atom lower than hcp Zr) and grey Sn (space group Fd-3m).", "Magnetism: no moments. No lower state with moments came from a search in r²SCAN, or from a start with high spins in r²SCAN0.", "r²SCAN had relaxed the crystal to 15.36 Å³ per atom.", "Band gap (r²SCAN0): none, so it is a metal."]}, "run_times": {"this_calculation": ["r²SCAN single point, 6 runs (4 atoms): from 2 s (7×7×7 k-mesh) to 4 s (15×15×15 k-mesh) on 4 vCPUs (AMD EPYC), summing to 18 s.", "r²SCAN relaxation, 2 runs (4 atoms): 4 s (9×9×9 k-mesh, 5 steps) and 7 s (15×15×15 k-mesh, 4 steps) on 4 vCPUs (AMD EPYC).", "r²SCAN0 single point, 3 runs (4 atoms, 7×7×7 k-mesh): from 21 s to 2.0 min (spin-polarised) on 16 vCPUs, summing to 3.3 min.", "r²SCAN0 relaxation (4 atoms, 7×7×7 k-mesh, 6 steps): 3.2 min on 16 vCPUs (AMD EPYC).", "Together these used 1.8 vCPU-hours."]}}